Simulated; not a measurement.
{"formula": "CsMnInBr4", "space_group": "P2_1/m", "property": "relaxed structure and formation energy", "method": {"name": "r²SCAN+U+rVV10 (U = 1.7 eV on Mn)", "program": "dft", "known_error": "On oxides and halides with a U in our tests, it missed measured formation enthalpies by 0.03 eV per atom and volumes by 2% on average. Its competing phases and elements may have used any of our builds. Put on one zero, their energies agreed within 0.13 meV per atom in nine of ten, but about one magnetic run in fifty ended in another state."}, "notes": ["A learned potential took the relaxation's first steps, and DFT finished it. No distortion of lower symmetry was looked for, except any that an order of spins or orbitals brings, so the crystal may be unstable against one.", "The hull is built from a list of measured and predicted phases of these elements, in the same method. Most of those were relaxed by a learned potential and then loosely by DFT, which in a few left the potential's cell as it was.", "The energies of the metals with a U, and of O₂, F₂ and Cl₂, each have a shift that is fitted to measured formation enthalpies.", "A label such as Br1 counts that element's sites, in the structure's order.", "The formation energy is relative to bcc Cs, Mn's fitted energy, fcc In and solid Br₂.", "Our list of phases has no other structure of this formula, so none was compared.", "In our tests on five chlorides and bromides, the gap in r²SCAN with a U was up to 1.5 eV too narrow.", "r²SCAN+U+rVV10 can choose the wrong magnetic order, or give one to a crystal that really has none."], "caution": "Some of these results are doubtful; see the notes after them.", "structure": {"cell": {"a": 6.508, "b": 7.603, "c": 10.812, "beta": 115}, "sites": [["Cs", "2e", 0.1828, 0.25, 0.4146], ["Mn", "2e", 0.6861, 0.25, 0.7984], ["In", "2e", 0.3514, 0.25, 1.0055], ["Br", "2e", 0.8685, 0.25, 0.6386], ["Br", "2e", 0.9092, 0.25, 0.0535], ["Br", "4f", 0.5643, 0.0166, 0.2638]], "relaxed_in": "r²SCAN+U+rVV10 (U = 1.7 eV on Mn)", "before_relaxation": {"source": "a calculated one from the Alexandria database", "space_group": "P2_1/m", "cell": {"a": 7.558, "b": 7.795, "c": 10.023, "beta": 109.17}, "sites": [["Cs", "2e", 0.2201, 0.25, 0.4311], ["Mn", "2e", 0.717, 0.25, 0.8102], ["In", "2e", 0.2828, 0.25, 0.9619], ["Br", "2e", 0.914, 0.25, 0.6525], ["Br", "2e", 0.9182, 0.25, 0.0628], ["Br", "4f", 0.4979, 0.0031, 0.2434]]}}, "values": {"formation_energy_eV_per_atom": -1.328, "energy_above_hull_meV_per_atom": 57, "band_gap_eV": 3.0, "gap_is_direct": false, "least_direct_gap_eV": 3.02, "density_g_per_cm3": 4.26, "volume_Å3_per_atom": 34.64, "magnetic_order": "antiferromagnetic", "kind_of_order_is_decided_in_this_method": true, "net_moment_μB_per_formula_unit": 0.0, "dimensions_of_bonding": 3, "is_polar": false, "nearest_neighbours_Å": {"Mn–Br": 2.48, "In–Br": 3.1, "Cs–Br": 3.54}, "neighbours": {"Cs": "11 Br at 3.54 to 4.08 Å and 1 Mn at 4.06 Å", "Mn": "4 Br (1 at 2.48, 2 at 2.51 and 1 at 2.52 Å) [MnBr₄ tetrahedron, angles 105 to 123°]", "In": "4 Br (2 at 3.10, 1 at 3.13 and 1 at 3.44 Å) [InBr₄, all to one side, with angles of 70, 80, 87 and 164°; 3 more Br at 3.77 to 3.88 Å]", "Br1": "1 Mn at 2.48 Å and 4 Cs (1 at 3.77, 2 at 3.84 and 1 at 4.08 Å)", "Br2": "1 Mn at 2.52 Å, 2 In at 3.13 and 3.44 Å and 1 Cs at 3.54 Å", "Br3": "1 Mn at 2.51 Å, 1 In at 3.10 Å (Mn–Br–In 103°) and 3 Cs (1 at 3.75, 1 at 3.92 and 1 at 4.06 Å)"}, "shortest_distances_of_other_pairs_Å": {"Mn–In": 3.73}, "lowest_mixture_of_other_formulas": [{"formula": "CsMnBr3", "space_group": "P6_3/mmc", "share_of_atoms": 0.714, "formation_energy_eV_per_atom": -1.643, "structure_is_from": "the Materials Project"}, {"formula": "InBr", "space_group": "Cmcm", "share_of_atoms": 0.286, "formation_energy_eV_per_atom": -0.741, "structure_is_from": "the Materials Project"}], "energy_above_that_mixture_meV_per_atom": 57}, "notes_on_the_results": {"notes": ["The crystal's relaxation moved far from the starting structure.", "Through its 4 Br, Mn shares corners with 4 In. Through its 4 Br, In shares corners with 4 Mn and 2 In (In–Br–In 164°). That count leaves out Cs.", "Occupations of the d shells' natural orbitals, out of 1 for each spin, with U = 1.7 eV on Mn: Mn, majority 1.00 × 3, 0.99 × 2 and minority 0.09, 0.08, 0.07, 0.04, 0.03.", "The band gap is indirect, from the zone-boundary point k = (0.5, 0, 0) to a point near k = (0.5, 0.26, −0.03). At their nearest, the two edges' k-points lie 0.21 Å⁻¹ apart. The least direct gap lies at a point near k = (0.5, 0.25, 0). Here k is in the reciprocal axes of the conventional cell."]}, "run_times": {"relaxation_and_ground_state": ["The learned potential PET-OMat, first guess at the structure, which DFT may not use (14 atoms): 11 s on 4 vCPUs (AMD EPYC).", "r²SCAN+U+rVV10 single point, 16 runs (spin-polarised): from 6 s (14 atoms, 36 k-points, light settings) to 34 s (28 atoms, 18 k-points, light settings) on 16 vCPUs, summing to 4.5 min.", "r²SCAN+U+rVV10 single point, 6 runs (14 atoms, spin-polarised, light settings): from 20 s (16 k-points) to 31 s (18 k-points) on 4 vCPUs (Intel Xeon), summing to 2.6 min.", "r²SCAN+U+rVV10 relaxation, 4 runs (14 atoms, spin-polarised): from 28 s (90 k-points, 2 steps) to 45 s (3×3×3 k-mesh, 12 steps) on 16 vCPUs (Intel Xeon), summing to 2.6 min.", "r²SCAN+U+rVV10 single point with band energies, 3 runs (14 atoms, 90 k-points, spin-polarised): from 60 s (bands at 67 k-points) to 2.4 min (bands at 81 k-points) on 16 vCPUs (Intel Xeon), summing to 4.5 min.", "Together these used 3.3 vCPU-hours."]}}